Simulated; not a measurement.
{"formula": "Y2NbRu2", "space_group": "Immm", "property": "plasma frequency and Fermi velocity", "method": {"name": "r²SCAN", "program": "The DFT code and BoltzTraP2 26.3.1", "known_error": "In our tests on 28 metals, its plasma frequencies missed the measured ones by 13% in the median and were mostly too high, most of all in the magnets Fe and FeSn, at 1.7 and 2.6 times the measured."}, "notes": ["BoltzTraP2 interpolated the bands from 818 irreducible k-points. The sums over the Fermi surface are at 300 K, without spin–orbit coupling. The plasma frequency is Drude's, unscreened. All electrons are taken to have one mean free path λ, which isn't calculated. Correlations that make electrons heavier are left out."], "values": {"plasma_frequency_eV": 4.37, "rms_fermi_velocity_1e5_m_per_s": 4.5, "resistivity_times_mean_free_path_1e-16_ohm_m2": 12.3, "lowest_plasma_frequency_eV": 2.97, "highest_plasma_frequency_eV": 4.94, "resistivity_times_mean_free_path_along_best_axis_1e-16_ohm_m2": 9.61, "resistivity_times_mean_free_path_along_worst_axis_1e-16_ohm_m2": 22.6}, "structure": {"cell": {"a": 3.926, "b": 5.806, "c": 9.243}, "sites": [["Y", "4i", 0, 0, 0.295], ["Nb", "2b", 0, 0.5, 0.5], ["Ru", "4g", 0, 0.2732, 0]], "relaxed_in": "r²SCAN", "starting_structure": "a calculated one from the Alexandria database"}, "ground_state": {"method": "r²SCAN", "program": "dft", "energy_above_hull_meV_per_atom": 11, "magnetic_order": "none"}, "notes_on_the_results": {"notes": ["The plasma frequency is 4.94 eV along b, 4.90 along a and 2.97 along c, with a root mean square of 4.37. On their own k-mesh, these sums have 0.76 states per eV and atom at the Fermi level.", "The resistivity times λ is 9.61 × 10⁻¹⁶ Ω m² along b, 10.5 along a and 22.6 along c, with a harmonic mean of 12.3."]}, "run_times": {"this_property": ["r²SCAN single point with band energies, 4 runs (5 atoms, 576 k-points): from 19 s (bands at 120 k-points) to 26 s (bands at 320 k-points) on 4 vCPUs (AMD EPYC), summing to 89 s.", "r²SCAN single point with band energies (5 atoms, 576 k-points, bands at 818 k-points): 11 s on 16 vCPUs (AMD EPYC).", "BoltzTraP2, band interpolation and Boltzmann transport, 3 runs (5 atoms): from 4 s (5 bands, 120 irreducible k-points) to 8 s (6 bands, 818 irreducible k-points) on 4 vCPUs (AMD EPYC), summing to 17 s.", "Together these used 10 vCPU-minutes."]}}